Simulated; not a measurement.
{"fragment": "SiH3SiH2SiH2", "formula": "Si3H7", "covered_by": "CO*, 12 in the cell, or 9.7 a nm²", "face": "tetragonal MoSi₂(112)", "about": "Part of a network of reactions for the thermal atomic layer deposition of MoSi2 on itself. The slab was cut from the crystal at rev-vdW-DF2's lattice (a = 3.215, c = 7.867 Å), and is 8.3 Å thick, with its lowest 57% of atoms held and Si outermost. In rev-vdW-DF2 it had the lowest surface energy of 19 endings of 9 low-index faces that aren't polar, each in its smallest cell, at chemical potentials midway between those of the film's equilibria with its two neighbouring solids. In rev-vdW-DF2's tests of this slab with Cl, CO and an adatom, a finer k-mesh than the energies' moved an energy of adsorption by up to 0.02 eV (1.8%), a wider cell (where the site was the same) by 0.03 eV (2.3%), and more held layers by 0.09 eV (7.4%), where the percentages are of those energies' mean size. Its outer atoms shift off their symmetric places, in patterns that lie within 0.02 eV a cell of one another. The film is taken to be this form of the crystal, though it may grow in another, or be amorphous.", "method": "Plane-wave PAW DFT in our DFT code. rev-vdW-DF2 made the structures and vibrations, from starts that learned potentials proposed, and r²SCAN+rVV10, optB88-vdW and RPBE are single points on those structures. optB88-vdW is close kin to rev-vdW-DF2, so their agreement shows little. RPBE has no dispersion, so it binds large fragments too weakly, to the slab and to each other. A star marks what is adsorbed. Energies are electronic, with no zero-point energy unless they say so. PET-MAD ran with D3 dispersion. The slab is Mo24Si60, with its lowest 48 atoms held, in a cell of 1.24 nm² by 27.5 Å, with a dipole correction. Its k-mesh is 2×2 shifted for structures and 3×3 for energies, which are extrapolated from a Gaussian smearing of 0.2 eV. Each energy had a search for lower electronic states. rev-vdW-DF2's also tested for a magnet, and the other methods have spin only where it found one. In a bond or a structure the slab's atoms are marked (s) and the layer's (l), and z is from the slab's highest atom under the layer alone. Atoms count as bonded within 1.22 times the sum of their covalent radii plus 0.1 Å, and hollows of different stacking aren't told apart. Wavenumbers are with the slab held still, so by the reduced mass the stretch of a bond to one of its atoms is too low, by up to about half where that atom is much the lighter. The layer is held still too, so the stretch of a heavy atom's bond to one of its light atoms can be several times too low. The layer's copies are spectators, and whatever the equation names is added to them. Every structure has that same count, which stay whole on the slab but are arranged anew, and its energy is taken against the layer alone, as its own search arranged it, which needn't be the lowest way. What is added can squeeze the spectators into the rest of a small cell, which can cost more than on a wide face at this coverage. Only a metal atom that is added, bare or in a complex, may bond to spectators, and not if one of its ligands is their like. Any other bond to one counts as another species, and so as another step. Whether such a layer would form, or last at a process's temperature, isn't tested here.", "the_layer_alone_in_rev-vdW-DF2": {"copies_by_their_bonds": {"C to 2 Si": 5, "C to 1 Mo": 3, "C to 1 Mo and 1 Si": 2, "C to 2 Si; O to 1 Si": 1, "C to 1 Si": 1}, "it_rebuilds_the_face": "It moves atoms of the slab by up to about 1.7 Å."}, "known_errors": ["Against 9 binding energies of H, O and small molecules on Ru, Rh and Ir, derived from measurements, the mean absolute error was 0.33 eV (29% of the mean size) in rev-vdW-DF2, 0.49 (43%) in r²SCAN+rVV10, 0.33 (29%) in optB88-vdW and 0.29 (25%) in RPBE. In rev-vdW-DF2, all of them were too strong. RPBE's error is mostly that of NH₃ and two alkanes, which it binds too weakly or not at all. In rev-vdW-DF2, 7 differences between them of over 0.2 eV (0.61 on average) were 25% off, and 100% had the right sign. So rev-vdW-DF2 missed our pass mark (0.2 eV and 25%, with differences under 50% off and 85% right in sign). Trends between faces are barely tested. No measured case had a halogen, a precursor or a large ligand, or was on Mo or a compound.", "That check is of clean faces. Among spectators only two values were checked, water's binding among O on Ru and CO's barrier to burning among O on Rh (with 0.44 of a layer, against the measured 0.5), and the mean absolute error was 0.18 eV (20% of the mean size) in rev-vdW-DF2, 0.33 (37%) in r²SCAN+rVV10, 0.18 (21%) in optB88-vdW and 0.27 (30%) in RPBE. These are too few for a pass.", "A lower arrangement may exist. A fragment that is no step's reactant has seldom had such a start.", "Of 161 random states and tops on covered faces, a search twice as long from another seed found one lower by over 0.1 eV for 29 (18%), by 1.12 eV at most, and only a higher one for 25. It found one for 1 of the 2 that had none.", "In 14 random cases with no spin in the narrower cells, VASP's r²SCAN+rVV10 gave the saddles' heights over their two ends within 0.008 eV of this program's on average (1.0% of their mean size), and 0.04 eV at worst."], "search": "The learned potential PET-MAD relaxed 124 starts, and then 64 changes to the lowest. Some were set aside, as it bonded to a spectator (33 starts); two spectators came within bonding distance (30 starts); one of the slab's atoms left its site (5 starts); a spectator rose out of contact with the slab (3 starts); it broke up (1 start). Another learned potential relaxed the lowest again. DFT relaxed 6 of the proposed structures. The given state is from one that was taken from the path of a step.", "reaction": "3 SiH4(g) → SiH3SiH2SiH2* + 2.5 H2(g)", "its_energy_eV": {"covered": {"r²SCAN+rVV10": -0.75, "optB88-vdW": -0.73, "RPBE": 0.87, "signs": "differ, but only by RPBE's"}, "clean": {"rev-vdW-DF2": -1.02, "r²SCAN+rVV10": -1.05, "optB88-vdW": -1.06, "RPBE": -0.19}}, "rise_from_the_clean_face_eV": {"r²SCAN+rVV10": 0.3, "optB88-vdW": 0.33, "RPBE": 1.06, "signs": "agree"}, "in_rev-vdW-DF2": {"bonded": "Si to 1 Si", "bonded_on_the_clean_face": "Si to 1 Si", "bonds_to_the_slab_Å": {"Si1–Si(s)": [2.4]}, "own_bonds_Å": {"Si1–H2": 1.5, "Si1–H3": 1.5, "Si1–Si4": 2.36, "Si4–H5": 1.5, "Si4–H6": 1.49, "Si4–Si7": 2.35, "Si7–H8": 1.5, "Si7–H9": 1.49, "Si7–H10": 1.49}, "bader_charge_e": 0.33, "bader_charges_e": {"Si1": 1.33, "Si4": 1.36, "Si7": 2.02}, "work_function_eV": {"the_layer_alone": 5.88, "with_it": 5.96}, "wavenumbers_cm-1": "43 67 89 110 134 154 246 250 357 384 401 446 492 509 638 653 685 729 845 889 902 914 918 2117 2140 2144 2151 2157 2162 2178", "to_the_nearest_spectators_Å": ["H3–O(l) 2.62", "H2–O(l) 2.68", "Si4–O(l) 2.93"], "structure_Å": "Si1 0.00 0.00 2.13; H2 -1.21 -0.67 2.70; H3 1.17 -0.89 2.38; Si4 0.25 2.09 3.20; H5 1.06 1.74 4.42; H6 1.05 3.07 2.40; Si7 -1.80 2.99 3.92; H8 -2.54 3.64 2.80; H9 -1.51 4.02 4.96; H10 -2.63 1.91 4.51; Si(s) -0.27 -0.02 -0.26; O(l) 3.63 -0.96 1.47; O(l) -3.12 -2.01 1.39; O(l) -0.92 2.59 0.56"}, "doubts": ["Some of these results are doubtful; see the notes after them."], "notes_on_the_results": {"doubts": ["SiH3SiH2SiH2*, with the layer, moves an atom of the slab by about 1.68 Å, so it doesn't simply lie on the face as that was cut.", "In rev-vdW-DF2 3 of 6 starts of SiH3SiH2SiH2* didn't stay as they were. The lowest of those moved an atom of the surface by 2.6 Å, 0.43 eV below the given state, which may be short-lived."]}, "run_times": ["a search for a fragment's layers with the learned potential PET-MAD (128 atoms): 5,764 s on 16 vCPUs (AMD EPYC).", "anneals by molecular dynamics, and relaxations with a learned potential, and not DFT (108 atoms): 107 s on one shared H100.", "relaxations with a learned potential, and not DFT, 2 runs (108 to 118 atoms): 2 to 4 s each on one shared H100.", "rev-vdW-DF2 relaxation of a slab in our DFT code, 11 runs (108 to 118 atoms): 135 to 998 s each on 16 vCPUs (AMD EPYC, Intel Xeon).", "rev-vdW-DF2 single point on a slab in our DFT code, with a search for lower electronic states, 6 runs (108 to 118 atoms): 24 to 604 s each on 16 vCPUs (AMD EPYC, Intel Xeon).", "a search for a fragment's poses with the learned potential PET-MAD (94 atoms): 526 s on 16 vCPUs (AMD EPYC).", "a search for a fragment's poses among spectators with the learned potential PET-MAD (118 atoms): 1,555 s on 16 vCPUs (Intel Xeon).", "r²SCAN+rVV10 single point on a slab in our DFT code, with a search for lower electronic states, 3 runs (108 to 118 atoms): 128 to 205 s each on 16 vCPUs (AMD EPYC, Intel Xeon).", "optB88-vdW single point on a slab in our DFT code, with a search for lower electronic states, 3 runs (108 to 118 atoms): 47 to 88 s each on 16 vCPUs (AMD EPYC, Intel Xeon).", "RPBE single point on a slab in our DFT code, with a search for lower electronic states, 3 runs (108 to 118 atoms): 45 to 95 s each on 16 vCPUs (AMD EPYC, Intel Xeon).", "rev-vdW-DF2 force constants of an adsorbate by finite differences in our DFT code, 2 runs (118 atoms): 377 to 581 s each on 16 vCPUs (AMD EPYC, Intel Xeon)."]}